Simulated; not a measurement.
{"formula": "Ba2YCu3O7", "space_group": "Pmmm", "property": "relaxed structure and ground state", "method": {"name": "rVV10", "program": "VASP 6.6.1", "in_general": "The crystal is relaxed with density functional theory in VASP, a plane-wave PAW code, using rVV10, a nonlocal van der Waals functional, with spin. DFT starts from a learned potential's guess (PET-MAD or PET-OMat) where that lies near the starting structure, and from the starting structure too where the guess goes far. A few collinear magnetic orders are tried wherever a moment survives, and the relaxation keeps the starting symmetry unless such an order lowers it. All this is at 0 K, for perfectly ordered crystals, without zero-point energy, spin–orbit coupling or a Hubbard U. VASP gives the energies, forces and stresses, and our own optimiser moves the atoms and the cell, with the stress corrected for the finite cutoff."}, "structure": {"cell": {"a": 3.841, "b": 3.948, "c": 11.782}, "sites": [["Ba", "2q", 0, 0, 0.3195], ["Y", "1a", 0, 0, 0], ["Cu", "1h", 0.5, 0.5, 0.5], ["Cu", "2t", 0.5, 0.5, 0.1482], ["O", "1d", 0.5, 0, 0.5], ["O", "2r", 0, 0.5, 0.1201], ["O", "2s", 0.5, 0, 0.1224], ["O", "2t", 0.5, 0.5, 0.3392]], "relaxed_in": "rVV10", "starting_structure": "a measured one from the Crystallography Open Database", "before_relaxation": {"space_group": "Pmmm", "cell": {"a": 3.814, "b": 3.881, "c": 11.639}, "sites": [["Ba", "2q", 0, 0, 0.3173], ["Y", "1a", 0, 0, 0], ["Cu", "1h", 0.5, 0.5, 0.5], ["Cu", "2t", 0.5, 0.5, 0.1455], ["O", "1d", 0.5, 0, 0.5], ["O", "2r", 0, 0.5, 0.1225], ["O", "2s", 0.5, 0, 0.123], ["O", "2t", 0.5, 0.5, 0.3412]]}}, "values": {"volume_Å3_per_atom": 13.75, "density_g_per_cm3": 6.19, "formation_energy_eV_per_atom": -2.034, "band_gap_eV": 0.0, "magnetic_order": "none"}, "measured": ["Measured at an unlisted temperature: a = 3.814 Å, b = 3.881 Å and c = 11.639 Å (Capponi et al., Europhysics Letters (EPL), 1987; COD 1001455). The relaxed volume is 3.7% larger. In the measured cell, the relaxed fractional coordinates put every atom within 0.04 Å of its measured place."], "notes_on_the_results": {"notes": ["Relaxed Ba₂YCu₃O₇: space group Pmmm, 13 atoms in the primitive cell, 13.75 Å³ per atom, 6.19 g/cm³", "Neighbours: Ba has 10 O at 2.76 to 3.07 Å. Y has 8 O (4 at 2.40 and 4 at 2.43 Å) [YO₈ cube]. Cu1 has 4 O (2 at 1.89 and 2 at 1.97 Å) [CuO₄ square]. Cu2 has 5 O (2 at 1.95, 2 at 2.00 and 1 at 2.25 Å) [CuO₅ square pyramid]. O1 has 2 Cu at 1.97 Å (180° apart) and 4 Ba at 2.87 Å. O2 and O3 have 2 Cu at 1.95 to 2.00 Å (160 to 162° apart), 2 Y at 2.40 to 2.43 Å and 2 Ba at 3.01 to 3.07 Å. O4 has 2 Cu at 1.89 and 2.25 Å (180° apart) and 4 Ba at 2.76 Å. The shortest Y–Cu distance is 3.26 Å, Ba–Cu 3.41 Å, Cu–Cu 3.49 Å, Ba–Y 3.76 Å, Ba–Ba 3.84 Å and Y–Y 3.84 Å.", "Formation energy: −2.034 eV per atom, from bcc Ba (space group Im-3m), hcp Y (space group P6_3/mmc), fcc Cu (space group Fm-3m) and O₂ molecules.", "Magnetism: no moments. No lower state came from starting with parallel or opposed spins. The first, coarse run had moments, which died in the relaxation.", "Band gap (rVV10): none, so it is a metal. The density of states at the Fermi level, averaged over about 0.1 eV, is 0.31 per eV per atom."]}, "run_times": {"this_calculation": ["VASP, rVV10 single point, 7 runs (13 atoms): from 1.9 min (100 k-points, light settings) to 4.1 min (96 k-points, light settings) on 16 vCPUs, summing to 19 min.", "VASP, rVV10 single point, 2 runs (26 atoms, 48 k-points, spin-polarised, light settings): 4.4 to 7.8 min each on 32 vCPUs (AMD EPYC).", "The learned potential PET-OMat, finite-difference Hessian to precondition DFT's relaxation, 3 runs (13 atoms): 8 to 11 s each on 4 vCPUs (AMD EPYC), summing to 30 s.", "VASP, rVV10 relaxation, 3 runs (13 atoms): from 9.3 min (270 k-points, 3 steps) to 25 min (120 k-points, spin-polarised, 4 steps) on 16 vCPUs (AMD EPYC), summing to 53 min.", "VASP, rVV10 single point, with its SCF unconverged, 4 runs (26 atoms, 48 k-points, spin-polarised, light settings): 42 to 79 min each on 32 vCPUs, summing to 4.1 h.", "VASP, check of an input that wasn't run, unfinished, 2 runs: 1 to 2 s each on 32 vCPUs.", "VASP, rVV10 single point with band energies (13 atoms, 270 k-points, bands at 142 k-points): 4.8 min on 16 vCPUs (Intel Xeon).", "Together these used 158 vCPU-hours."]}}